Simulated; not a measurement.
{"molecule": "ZnEt2(NH3)", "what": "The cross section and rate for the ionisation of amminediethylzinc by electrons, with its polarisability, in the gas", "formula": "C4H13NZn", "ligands": {"Et": "ethyl", "NH3": "ammine"}, "about": "Each species is calculated as one molecule in vacuum, in its lowest form found. Molecules are chosen to fill series, and some have never been made.", "series": ["The ions of Zn(NH3)X2, in the gas", "The ions of ZnEt2L (L neutral), in the gas"], "method": {"structure": "The lowest form found of the neutral, a singlet, from starts that the learned potential OrbMol-v2 proposed. It was relaxed in ωB97X-D3(BJ), in PySCF.", "cross_section": "The binary-encounter-Bethe (BEB) model of Kim and Rudd (Phys. Rev. A 50, 3954), a formula with no fitted constant, on the binding and kinetic energies of Hartree–Fock orbitals from PySCF 2.15.1. Those are in def2-TZVP. The level with the largest share (100%) of the orbital that ωB97X-D3(BJ)'s ion lacks is moved to ωB97M-V's vertical ionisation energy, as is any that lies above that, and the others keep Hartree–Fock's energies, which are often too deep. The rates depend strongly on those levels, so they're rougher than the peak. It's the total over all the ions that a collision gives, but leaves out excitation followed by autoionisation. Orbitals of like energies are listed together. Atoms beyond Ne have that basis uncontracted, and SBKJC core potentials, after Huo and Kim (Chem. Phys. Lett. 319, 576). Ionisation from those cores is left out.", "on_G₀W₀'s_levels": "The same sum, on ωB97X-D3(BJ)'s orbitals in that basis, with their binding energies from PySCF's G₀W₀ (density-fitted, by analytic continuation), and with no level moved. Each estimates a band of the photoelectron spectrum, without spin–orbit coupling, though beyond about 20 eV a real band often breaks up into satellites. Levels that DFT puts deeper than 40 eV only keep DFT's energies, and are marked so. A level's make-up is Löwdin's, in the free atoms' orbitals.", "dipole_and_polarisability": "ωB97M-V without its VV10 term, in PySCF, with all electrons in x2c-TZVPPall and diffuse functions. The polarisability is the electronic part alone, from the dipole in small static fields."}, "checks_against_measurements": ["On 13 measured peak cross sections of main-group molecules (etchants, CO2 and halides of Si, Ga, Ge and Sn), BEB on Hartree–Fock's levels is off by a mean of 1.54 Å² (20.6%), and it misses the limits that were set beforehand (20% in values, 50% in their differences, and 85% of those with the right sign). Its mean signed error is -9.8%, and its largest is 3.71 Å². Its differences between related molecules are 38% off, and 10 of the 11 that are clearly not zero have the right sign. On those 13, BEB on G₀W₀'s levels is off by 22.7%, and misses the limits too. On 7 more (alcohols, oxides of nitrogen and C2H2), which are too few to judge, the two are off by 12.5% and 20.6%, or 16.1% and 19.5% with a rough value for SiMe4.", "The rates, and the cross sections away from the peak, aren't checked.", "On 240 measured photoelectron bands up to 20 eV, of 50 small closed-shell molecules with no metal (matched in order), G₀W₀ is off by a mean of 0.24 eV (1.6%) and at most 1.0 eV, which passes the limit of 3% that was set beforehand. On 58 measured first bands of closed shells, many with heavy atoms, G₀W₀ is off by a mean of 0.15 eV (1.3%) and at most 0.5 eV, which passes the limit of 3% that was set beforehand. Radicals' aren't checked.", "On 16 measured polarisabilities (of hydrides, halides, three metallocenes and OsO4), ωB97M-V is off by a mean of 0.31 Å³ (3.6%), which passes the limit of 6% that was set beforehand, as do its trends. It had no case like this one, so this counts as unchecked."], "vertical_ionisation_energy_eV": {"ωB97M-V": 8.02, "PBE0-D3(BJ)": 7.7, "r²SCAN-D4": 7.56, "B2GP-PLYP-D3(BJ)": 7.88, "CCSD(T)": 8.02}, "Hartree–Fock_orbitals_[binding_eV,kinetic_eV,electrons]": [[8.6, 33.5, 2, "moved to the ionisation energy"], [9.8, 39.8, 2], [12.3, 28.6, 4], [12.9, 35.4, 2], [13.1, 31.6, 2], [13.6, 43.3, 2], [14.8, 26.1, 2], [15.2, 29.0, 4], [15.4, 23.9, 2], [18.5, 41.6, 4], [19.7, 262.1, 4], [20.1, 295.7, 6], [21.7, 52.5, 2], [21.9, 61.4, 2], [26.6, 34.9, 4], [32.5, 49.0, 2], [104.6, 151.2, 6], [156.9, 79.2, 2], [304.4, 436.0, 8], [424.2, 601.9, 2]], "BEB_cross_section_Å²": {"10 eV": 0.462, "12 eV": 1.13, "15 eV": 2.8, "20 eV": 6.5, "30 eV": 12.0, "50 eV": 16.6, "70 eV": 17.7, "100 eV": 17.3, "200 eV": 14.0, "500 eV": 8.51, "1000 eV": 5.27}, "its_peak": {"eV": 76, "Å²": 17.7}, "BEB_rate_coefficient_for_Maxwellian_electrons_m³_per_s": {"kT = 2 eV": {"value": 6.6e-16, "with_the_methods'_highest_and_lowest_ionisation_energies": [6.6e-16, 8.2e-16]}, "kT = 3 eV": {"value": 4.3e-15, "with_the_methods'_highest_and_lowest_ionisation_energies": [4.3e-15, 4.9e-15]}, "kT = 5 eV": {"value": 2.5e-14, "with_the_methods'_highest_and_lowest_ionisation_energies": [2.5e-14, 2.7e-14]}, "kT = 10 eV": {"value": 1.2e-13, "with_the_methods'_highest_and_lowest_ionisation_energies": [1.2e-13, 1.3e-13]}}, "on_G₀W₀'s_levels": {"G₀W₀_levels_[binding_eV,kinetic_eV,electrons,make-up]": [[8.1, 35.7, 2, "80% C 2p"], [9.3, 52.2, 2, "47% C 2p"], [11.7, 36.3, 2, "49% C 2p, 48% H 1s"], [11.8, 28.8, 2, "51% C 2p, 47% H 1s"], [12.0, 45.5, 2, "71% C 2p, 22% H 1s"], [12.3, 32.1, 2, "77% C 2p"], [12.5, 51.6, 2, "53% N 2p"], [13.9, 28.9, 2, "64% C 2p, 30% H 1s"], [14.1, 56.5, 2, "47% C 2p, 20% H 1s"], [14.3, 65.5, 2, "54% C 2p, 29% H 1s"], [14.5, 26.8, 2, "63% C 2p, 32% H 1s"], [15.3, 288.8, 4, "94% Zn 3d"], [15.4, 251.6, 4, "83% Zn 3d"], [15.5, 280.2, 2, "92% Zn 3d"], [17.6, 39.4, 4, "64% N 2p, 31% H 1s"], [19.3, 38.1, 4, "38% C 2s, 36% H 1s"], [23.2, 35.3, 4, "60% C 2s, 31% H 1s"], [28.6, 49.8, 2, "60% N 2s, 36% H 1s"], [89.0, 150.5, 6, "100% Zn 3p", "DFT's"], [136.3, 78.8, 2, "99% Zn 3s", "DFT's"], [278.6, 435.6, 8, "99% C 1s", "DFT's"], [392.9, 601.4, 2, "100% N 1s", "DFT's"]], "BEB_cross_section_Å²": {"10 eV": 0.463, "12 eV": 1.14, "15 eV": 3.21, "20 eV": 7.22, "30 eV": 13.1, "50 eV": 18.0, "70 eV": 19.2, "100 eV": 18.8, "200 eV": 15.4, "500 eV": 9.46, "1000 eV": 5.89}, "its_peak": {"eV": 76, "Å²": 19.2}, "BEB_rate_coefficient_for_Maxwellian_electrons_m³_per_s": {"kT = 2 eV": 6.9e-16, "kT = 3 eV": 4.7e-15, "kT = 5 eV": 2.8e-14, "kT = 10 eV": 1.4e-13}, "agreement": "Its first level, at 8.14 eV, is 2% above ωB97M-V's vertical ionisation energy. Its peak is 9% above that on Hartree–Fock's levels, and its rate at kT = 3 eV is 9% above theirs."}, "in_ωB97M-V": {"dipole_moment_D": 3.44, "mean_polarisability_Å³": 13.6}, "atoms_in_ωB97X-D3(BJ)_Å": "Zn 0.000 0.000 0.000; C 1.913 0.401 -2.278; C 0.479 0.675 -1.804; H 2.663 0.855 -1.606; H 2.119 0.800 -3.288; H 2.133 -0.681 -2.321; H 0.288 1.764 -1.828; H -0.235 0.253 -2.536; C -0.556 -1.190 2.699; C -1.183 -0.399 1.543; H 0.305 -0.658 3.143; H -1.263 -1.383 3.527; H -0.187 -2.179 2.370; H -2.072 -0.941 1.170; H -1.582 0.557 1.929; N 2.054 -0.762 0.773; H 1.938 -1.512 1.446; H 2.635 -1.090 0.009; H 2.554 -0.010 1.235", "run_times": ["ωB97X-D3(BJ) relaxations of a neutral species, with its vibrations, and its single points in four functionals and with spin–orbit coupling, and its ions at that structure, its Hartree–Fock orbitals and its dipole in small fields, in PySCF (19 atoms): 684 s on 8 vCPUs (AMD EPYC).", "ωB97X-D3(BJ) single points of a neutral and its cation, with the neutral's Hartree–Fock orbitals and G0W0 levels, in PySCF (19 atoms): 105 s on 8 vCPUs (Intel Xeon)."]}